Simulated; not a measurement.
{"formula": "CaY2O4", "space_group": "Cmcm", "property": "electronic permittivity and Born charges", "method": {"name": "HSE06 perturbation theory, with the ions held, on the structure from r²SCAN", "program": "dft", "known_error": "In our tests of HSE06 on 19 crystals without moments, the electronic permittivity was typically 2% from the measured one, and at worst 35% too low."}, "notes": ["The indices and the reflectance, at normal incidence, hold well below the gap and above the vibrations, and the polarisability is by Clausius and Mossotti's relation. A single permittivity is a mean over directions, and the single index and the reflectance follow from the mean electronic permittivity. The principal indices are listed lowest first, and the birefringence is their spread.", "Tensors have x along a and y in the plane of a and b, and a Born tensor is that of the atom at its site's listed position, with a row for each direction of the field. An element's sites are numbered in the structure's order.", "The structure's stability wasn't tested in HSE06.", "The remaining notes are on the crystal's structure and ground state.", "The gap in r²SCAN is typically 20 to 30% too narrow, by our tests."], "caution": "The crystal's structure or ground state is in some doubt; see the notes after the results.", "values": {"electronic_permittivity": 3.65, "refractive_index": 1.91, "principal_refractive_indices": [1.865, 1.923, 1.941], "birefringence": 0.076, "reflectance_below_the_gap": 0.098, "electronic_polarisability_Å3_per_formula_unit": 11.0, "electronic_permittivity_tensor": [[3.77, 0, 0], [0, 3.7, 0], [0, 0, 3.48]], "born_charges_e": [{"site": "Ca", "mean": 2.45, "tensor": [[2.5, 0, 0], [0, 2.52, 0], [0, 0, 2.32]]}, {"site": "Y", "mean": 3.68, "tensor": [[3.86, 0, 0], [0, 3.73, 0.3], [0, 0.37, 3.45]]}, {"site": "O1", "mean": -2.51, "tensor": [[-2.95, 0, 0], [0, -2.69, 0.58], [0, 0.5, -1.88]]}, {"site": "O2", "mean": -2.46, "tensor": [[-1.95, 0, 0], [0, -2.37, 0], [0, 0, -3.07]]}, {"site": "O3", "mean": -2.42, "tensor": [[-2.67, 0, 0], [0, -2.46, 0.04], [0, 0, -2.14]]}]}, "structure": {"cell": {"a": 3.299, "b": 10.991, "c": 10.884}, "sites": [["Ca", "4c", 0, 0.1122, 0.25], ["Y", "8f", 0, 0.3677, 0.0745], ["O", "4a", 0, 0, 0], ["O", "4c", 0, 0.4673, 0.25], ["O", "8f", 0, 0.2673, 0.6133]], "relaxed_in": "r²SCAN", "starting_structure": "a calculated one from the Materials Project"}, "ground_state": {"method": "r²SCAN", "program": "dft", "energy_above_hull_meV_per_atom": 74, "magnetic_order": "none"}, "notes_on_the_results": {"notes": ["The remaining notes are on the crystal's structure and ground state.", "Another structure of this formula, one from the Materials Project in space group Fd-3m, lies 17 meV per atom below the crystal."]}, "run_times": {"this_property": ["HSE06 single point (14 atoms, 12 k-points): 7 s on 16 vCPUs (AMD EPYC).", "HSE06 DFPT permittivity and Born charges with their ground state (14 atoms, 12 k-points, further k-points of its own for the field's response): 32 s on 16 vCPUs (AMD EPYC).", "Together these used 10 vCPU-minutes."]}}